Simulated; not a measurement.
{"formula": "SrSbO2Cl", "space_group": "Cmcm", "property": "band gap", "method": {"name": "HSE06, without phonons or spin–orbit coupling, but for the values that name the coupling", "program": "dft", "known_error": "In our tests on crystals other than halides to which it gave 4 to 6 eV, HSE06 missed 14 measured band gaps by 0.4 eV on average, nearly always too narrow, and 28 edges of absorption by as much, either way."}, "notes": ["HSE06's band edges were sought on its k-mesh, at points where the ground state's bands lie at or near their edges, and where its own levels pointed to a narrower gap. So a place that symmetry doesn't fix is usually taken from those bands, and is only rough.", "The change that spin–orbit coupling makes to the gap is from HSE06 made self-consistent with it.", "Coordinates of k are in the reciprocal axes of the conventional cell."], "values": {"band_gap_eV": 4.21, "gap_type": "indirect", "valence_top_at": "zone-boundary point k = (0.5, 0.5, 0)", "conduction_bottom_at": "near k = (0.33, 0, 0)", "least_direct_gap_eV": 4.28, "least_direct_gap_at": "near k = (0.4, 0, 0)", "band_gap_with_spin_orbit_eV": 4.19, "least_direct_gap_with_spin_orbit_eV": 4.26}, "structure": {"cell": {"a": 5.672, "b": 12.153, "c": 5.459}, "sites": [["Sr", "4c", 0, 0.1216, 0.25], ["Sb", "4c", 0, 0.4248, 0.25], ["O", "8e", 0.2753, 0, 0], ["Cl", "4c", 0, 0.7563, 0.25]], "relaxed_in": "r²SCAN", "starting_structure": "a calculated one, made by putting other elements into a structure from the Materials Project or the Crystallography Open Database and relaxing it with the learned potential PET-OMat"}, "ground_state": {"method": "r²SCAN", "program": "dft", "energy_above_hull_meV_per_atom": 0, "band_gap_eV": 3.6, "band_gap_with_spin_orbit_eV": 3.57, "magnetic_order": "none"}, "run_times": {"this_property": ["HSE06 single point with band energies, 2 runs (10 atoms): 6 s (3×3×3 k-mesh, bands at 3 k-points) and 31 s (36 k-points, bands at 2 k-points) on 16 vCPUs.", "HSE06+SOC single point with band energies (10 atoms, 3×3×3 k-mesh, bands at 3 k-points): 80 s on 16 vCPUs (Intel Xeon).", "Together these used 31 vCPU-minutes."]}}